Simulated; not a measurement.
{"formula": "Cs2BaHgSb2", "space_group": "Pmc2_1", "property": "orbital make-up of the electronic states", "method": {"name": "r²SCAN+rVV10, with Löwdin's projections of the states", "program": "our DFT code", "known_error": "In our tests on 61 crystals, our DFT code and VASP agreed within 0.05 eV on a centre and 1 point on a share nine times in ten, but another choice of orbitals often changes a share by 10 to 60% of itself, and typically moves a centre by 0.1 eV, or by 0.3 for an early metal's d and 0.7 for a metal's p."}, "notes": ["Our DFT code projects the states on free atoms' orbitals, made orthogonal by Löwdin's method, and our own script averages over energy, so counts and shares are approximate.", "A shell's centre is the mean energy of the middle 80% of its filled states, over all its element's atoms, and its marks are the means around their 10% and 90% points. Its count includes its share of the bonds, so a formally empty shell has one too.", "Energies are from the valence-band top, and states are counted down to −17 eV. A shell may have gaps between its marks, so its centre is a mean and needn't be a level. Weight in a distant band can pull a mark far out, and the centre too.", "The shares of the highest filled and the lowest empty state are means over any states that are degenerate with them. Those within 0.3 eV can differ, since a flatter band nearby can outweigh that state.", "The empty d shell of Ba is projected on for the shares, and not for the counts.", "The empty d shell of Cs isn't projected on, so the other atoms' shares take in part of that weight.", "The d shell of Ba is wide enough to take in part of the neighbours' states, so its weight in the filled states can be too high.", "The remaining notes are on the crystal's structure and ground state.", "The ground state's two gaps alone don't show whether spin–orbit coupling has inverted the bands."], "caution": "Some of these results are doubtful; see the notes after them.", "values": {"filled_shells": {"Cs 5p": {"electrons_per_atom": 6.0, "centre_eV": -10.28, "lower_mark_eV": -10.9, "upper_mark_eV": -9.7}, "Ba 5p": {"electrons_per_atom": 6.0, "centre_eV": -13.71, "lower_mark_eV": -13.8, "upper_mark_eV": -13.6}, "Hg 5d": {"electrons_per_atom": 9.9, "centre_eV": -7.3, "lower_mark_eV": -8.0, "upper_mark_eV": -7.0}, "Sb 5s": {"electrons_per_atom": 1.8, "centre_eV": -8.48, "lower_mark_eV": -9.9, "upper_mark_eV": -6.0}, "Sb 5p": {"electrons_per_atom": 4.7, "centre_eV": -1.39, "lower_mark_eV": -3.9, "upper_mark_eV": -0.7}}, "shares_within_0.3_eV_of_the_valence_band_top_percent": {"Sb 5p": 85, "Ba 5d": 6, "Hg 5d": 2, "the rest": 7}, "shares_within_0.3_eV_of_the_conduction_band_bottom_percent": {"Sb 5p": 32, "Sb 5s": 9, "Ba 5d": 8, "Hg 5d": 2, "the rest": 49}, "shares_of_the_highest_filled_state_percent": {"Sb 5p": 92, "Hg 5d": 2, "Ba 5d": 1, "the rest": 6}, "shares_of_the_lowest_empty_state_percent": {"Sb 5p": 28, "Sb 5s": 13, "Ba 5d": 8, "Hg 5d": 2, "the rest": 48}}, "structure": {"cell": {"a": 4.964, "b": 10.47, "c": 9.356}, "sites": [["Cs", "2a", 0, 0.166, 0], ["Cs", "2b", 0.5, 0.0797, 0.3173], ["Ba", "2a", 0, 0.4738, 0.3711], ["Hg", "2b", 0.5, 0.3301, 0.6406], ["Sb", "2a", 0, 0.1909, 0.6066], ["Sb", "2b", 0.5, 0.3992, 0.1098]], "relaxed_in": "r²SCAN+rVV10", "starting_structure": "a calculated one, made by putting other elements into a structure from the Materials Project or the Crystallography Open Database and relaxing it with the learned potential PET-OMat"}, "ground_state": {"method": "r²SCAN+rVV10", "program": "our DFT code", "energy_above_hull_meV_per_atom": 26, "magnetic_order": "none"}, "notes_on_the_results": {"notes": ["The highest energy at which Cs 5p holds most of the states is −9.78 eV, and the next band begins 0.30 eV above that. The highest energy at which Ba 5p holds most of the states is −13.53 eV, and the next band begins 2.45 eV above that.", "The rest of the states lies in shells that aren't named, such as most elements' outer s, or in no orbital, as between the atoms. At the conduction-band bottom it is so large that the named shells are a poor description. Most metals' empty p shells aren't projected on, so their neighbours' counts and shares take in part of that weight.", "These states are calculated without spin–orbit coupling, which would split Ba 5p, Cs 5p, Hg 5d and Sb 5p, and could mix or swap the make-up of the band edges.", "The remaining notes are on the crystal's structure and ground state.", "In r²SCAN+rVV10, a gap as narrow as this crystal's is often half the real one, or less."]}, "run_times": {"this_property": ["Our DFT code, r²SCAN+rVV10 single point with density of states, 2 runs (12 atoms, 54 k-points, 396-point k-mesh for the density of states): 1.8 to 2.0 min each on 16 vCPUs (Intel Xeon).", "Of these, the runs added for the analysis of the shells (methods run: r²SCAN+rVV10) used 33 vCPU-minutes.", "Of these, the runs added for the analysis of the band edges (methods run: r²SCAN+rVV10) used 29 vCPU-minutes.", "A calculation may also rest on runs that weren't added for it."]}}